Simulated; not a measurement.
{"formula": "Pd6As2Se", "space_group": "C2/m", "property": "Bader charges", "method": {"name": "r²SCAN, with Bader's analysis of the density", "program": "our DFT code", "known_error": "In our tests on over 100 crystals, our DFT code's and VASP's mean charges of an element differed by 0.01 e in the median, and by about 0.3 e at most, in perchlorates, where our DFT code's match a calculation with all the electrons."}, "notes": ["Sites are numbered by element in the order of the structure's list, and are given only where an element's atoms differ by 0.05 e or more.", "A Bader charge is not an oxidation state: in a salt it's usually smaller, and in an alloy it also counts how the atoms share the space.", "Our own script averages the atoms' charges, and gives any maximum of the density on a bond between two like atoms of a non-metal or metalloid to those atoms.", "Electrons between the atoms, as in an electride, count as an atom's unless the density has a maximum there."], "structure": {"cell": {"a": 8.651, "b": 3.748, "c": 9.059, "beta": 94.03}, "sites": [["Pd", "4i", 0.0348, 0, 0.2968], ["Pd", "4i", 0.3083, 0, 0.123], ["Pd", "4i", 0.3518, 0, 0.4454], ["As", "4i", 0.2666, 0, 0.7078], ["Se", "2a", 0, 0, 0]], "relaxed_in": "r²SCAN", "starting_structure": "a calculated one from the Alexandria database"}, "values": {"mean_charges_e": {"Pd": -0.01, "As": 0.2, "Se": -0.31}, "charges_of_unlike_sites_e": {"Pd1": -0.01, "Pd2": 0.05, "Pd3": -0.08}, "mean_basin_volumes_Å3": {"Pd": 16.2, "As": 14.7, "Se": 20.1}}, "ground_state": {"method": "r²SCAN", "program": "our DFT code", "energy_above_hull_meV_per_atom": 90, "magnetic_order": "none"}, "run_times": {"this_property": ["Our DFT code, r²SCAN single point with Bader charges (9 atoms, 648 k-points): 13 s on 16 vCPUs (AMD EPYC)."]}}